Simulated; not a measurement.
{"material": "SrSnO₃/KNbO₃ on BaTiO₃(001)", "family": "junctions of perovskite oxides", "design": {"substrate": "BaTiO3", "face": "001", "first": "SrSnO3", "second": "KNbO3"}, "junction": "SrSnO₃/KNbO₃ on BaTiO₃(001)", "structure": "perovskite", "substrate": "BaTiO₃", "face": "(001)", "method": {"program": "dft", "version": "0.2.0 for most permittivities and relaxations of superlattices", "settings": "PAW at 520 eV. Each layer is relaxed in r²SCAN as a strained bulk crystal. Its band edges are those of a dielectric-dependent hybrid, which is PBE0 with its share of exact exchange set once to the inverse of the layer's electronic permittivity in r²SCAN. r²SCAN adds the shifts from a finer k-mesh and from spin–orbit coupling. The potentials at the atoms of an r²SCAN superlattice line up the two layers, whose middles are held while the interfaces relax, and the barriers are the mean of its two interfaces'."}, "check_against_measurements": {"summary": "The barrier for holes was compared with five measured junctions (Schafranek et al., 2011; Treske et al., 2015; Baniecki et al., 2017; Kim et al., 2019; Hoffmann et al., 2026), which are too few for a verdict. Two of the five are photoemission values that their authors think 0.3 and 0.4 eV too small, and two more junctions were left out since laboratories disagree. Its mean error was 0.58 eV in a value, more than the measured values' mean size of 0.34 eV, and 0.43 eV in a change between two junctions, which beats predicting no change (0.73 eV) only through one of the five. Two barriers calculated as 1.1 eV were measured as 0.16 and 0.30 eV, and one calculated as −0.54 eV as 0.15 eV. HSE06, which hadn't been chosen beforehand, did better on the same five, with 0.37 eV in a value and 0.16 eV in a change. The barrier for electrons did worse than predicting no change, with a mean error of 1.2 eV on six junctions, whose values were derived from valence offsets and gaps, or from tunnelling fits that their authors call underestimates (Kim et al., 2017 and 2019; Cho et al., 2021). Alloys and the gaps are unchecked.", "properties": {"barrier for holes": {"bar": "missed, with too few cases, an error in a change of 0.43 eV, against a bar of 0.35 and 0.73 for predicting no change, and an error in a value of 0.58 eV, against a bar of 0.17", "least_change_taken_as_resolved": "0.75 eV"}}, "failed": {"barrier for electrons": "an error in a change of 0.83 eV, against a bar of 0.13 and 0.27 for predicting no change"}}, "warnings": "An alloy is one small ordered cell, the interfaces are undoped, and the atoms don't vibrate. Whether a layer could be grown, or would relax its strain, separate or take another structure, is untested. Each bulk layer keeps a centre of inversion, so a ferroelectric is calculated unpolarised. The superlattice's free planes can polarise. In five junctions with a titanate, barring their moves in the plane changed the r²SCAN line-up by up to 0.05 eV. Relaxed in the DFT code's r²SCAN, eleven alloys' lattice constants lay from 0.1% below to 0.8% above the interpolated ones, so an alloy's strains can be out by that much. Two B cations in equal amounts are in rock-salt order, whose gap may be far from a random alloy's. The layers share an AO plane at one interface and a BO₂ plane at the other, and the barriers are the mean of the two. Those planes leave no charge even where the cations' valences differ, so any electron gas is left out.", "definitions": "The barrier for electrons is the second layer's conduction edge less the first's, and that for holes is the first's valence edge less the second's. Of the four methods, the last is the result, and the only one that the check against measurements speaks of. The substrate only sets the lattice in the plane. Strain is positive under tension, against a lattice that in an alloy is interpolated linearly between calculated ones.", "barriers_from_the_first_layer_into_the_second_eV": {"r²SCAN": {"electrons": -0.82, "holes": -0.046}, "HSE06": {"electrons": -0.75, "holes": -0.162}, "dielectric-dependent hybrid": {"electrons": -0.926, "holes": -0.637}, "that hybrid with spin–orbit coupling": {"electrons": -0.969, "holes": -0.644}}, "calculated_alignment": "straddling (type I)", "layers": [{"material": "SrSnO₃", "is_an_ordered_model_of_an_alloy": false, "strains_along_the_cell_vectors_in_the_plane_percent": [-1.29, -1.29], "principal_strains_in_the_plane_percent": [-1.29, -1.29], "strain_along_the_growth_percent": 1.04, "mean_bonds_A": {"Sn–O": 2.051}, "mean_B_O_B_angles_degrees": {"in the plane": 156.8, "across the plane": 160.4}, "electronic_permittivity_r2scan": 3.94, "share_of_exact_exchange": 0.253, "orbitals_of_the_edges_r2scan": {"valence": {"O 2p": 0.992, "Sr 4p": 0.005}, "conduction": {"O 2s": 0.244, "O 2p": 0.196, "Sn 5s": 0.459, "Sr 4s": 0.008, "Sr 5s": 0.093}}, "gap_eV": {"r²SCAN": 2.814, "HSE06": 3.741, "dielectric-dependent hybrid": 4.498, "that hybrid with spin–orbit coupling": 4.503}, "structure_before_relaxing_A": {"symbols": ["O", "O", "O", "O", "O", "O", "O", "O", "O", "O", "O", "O", "Sn", "Sn", "Sn", "Sn", "Sr", "Sr", "Sr", "Sr"], "cell": [[5.649, 0.0, 0.0], [0.0, 5.649, 0.0], [0.0, 0.0, 8.157452]], "positions": [[1.271025, 1.553475, -0.203925], [4.095525, 1.271025, 0.203925], [1.553475, 4.377975, -0.203925], [4.377975, 4.095525, 0.203925], [0.282466, 0.0, 2.039363], [2.542034, 2.8245, 2.039363], [1.271025, 1.553475, 4.282651], [4.095525, 1.271025, 3.874801], [1.553475, 4.377975, 4.282651], [4.377975, 4.095525, 3.874801], [-0.282466, 0.0, 6.118089], [3.106966, 2.8245, 6.118089], [0.0, 0.0, 0.0], [2.8245, 2.8245, 0.0], [0.0, 0.0, 4.078726], [2.8245, 2.8245, 4.078726], [2.8245, 0.0, 2.039363], [0.0, 2.8245, 2.039363], [2.8245, 0.0, 6.118089], [0.0, 2.8245, 6.118089]]}, "structure_after_relaxing_A": {"symbols": ["O", "O", "O", "O", "O", "O", "O", "O", "O", "O", "O", "O", "Sn", "Sn", "Sn", "Sn", "Sr", "Sr", "Sr", "Sr"], "cell": [[5.649, 0.0, 0.0], [0.0, 5.649, 0.0], [0.0, 0.0, 8.178366]], "positions": [[1.191267, 1.631858, 7.910606], [4.015767, 1.192642, 0.26776], [1.633233, 4.456358, 7.910606], [4.457733, 4.017142, 0.26776], [0.34697, 0.063915, 2.044591], [2.47753, 2.888415, 2.044591], [1.191267, 1.631858, 4.356943], [4.015767, 1.192642, 3.821423], [1.633233, 4.456358, 4.356943], [4.457733, 4.017142, 3.821423], [5.30203, -0.063915, 6.133774], [3.17147, 2.760585, 6.133774], [0.0, -0.0, -0.0], [2.8245, 2.8245, -0.0], [0.0, -0.0, 4.089183], [2.8245, 2.8245, 4.089183], [2.853223, -0.152339, 2.044591], [-0.028723, 2.672161, 2.044591], [2.795777, 0.152339, 6.133774], [0.028723, 2.976839, 6.133774]]}}, {"material": "KNbO₃", "is_an_ordered_model_of_an_alloy": false, "strains_along_the_cell_vectors_in_the_plane_percent": [-0.05, -0.05], "principal_strains_in_the_plane_percent": [-0.05, -0.05], "strain_along_the_growth_percent": 0.02, "mean_bonds_A": {"Nb–O": 1.998}, "mean_B_O_B_angles_degrees": {"in the plane": 180.0, "across the plane": 180.0}, "electronic_permittivity_r2scan": 5.73, "share_of_exact_exchange": 0.174, "orbitals_of_the_edges_r2scan": {"valence": {"O 2p": 1.0}, "conduction": {"Nb 4d": 1.0}}, "gap_eV": {"r²SCAN": 1.949, "HSE06": 2.83, "dielectric-dependent hybrid": 2.935, "that hybrid with spin–orbit coupling": 2.891}, "structure_before_relaxing_A": {"symbols": ["O", "O", "O", "O", "O", "O", "O", "O", "O", "O", "O", "O", "Nb", "Nb", "Nb", "Nb", "K", "K", "K", "K"], "cell": [[5.649, 0.0, 0.0], [0.0, 5.649, 0.0], [0.0, 0.0, 7.994546]], "positions": [[1.271025, 1.553475, -0.199892], [4.095525, 1.271025, 0.199892], [1.553475, 4.377975, -0.199892], [4.377975, 4.095525, 0.199892], [0.28241, 0.0, 1.998637], [2.54209, 2.8245, 1.998637], [1.271025, 1.553475, 4.197165], [4.095525, 1.271025, 3.797381], [1.553475, 4.377975, 4.197165], [4.377975, 4.095525, 3.797381], [-0.28241, 0.0, 5.99591], [3.10691, 2.8245, 5.99591], [0.0, 0.0, 0.0], [2.8245, 2.8245, 0.0], [0.0, 0.0, 3.997273], [2.8245, 2.8245, 3.997273], [2.8245, 0.0, 1.998637], [0.0, 2.8245, 1.998637], [2.8245, 0.0, 5.99591], [0.0, 2.8245, 5.99591]]}, "structure_after_relaxing_A": {"symbols": ["O", "O", "O", "O", "O", "O", "O", "O", "O", "O", "O", "O", "Nb", "Nb", "Nb", "Nb", "K", "K", "K", "K"], "cell": [[5.649, 0.0, 0.0], [0.0, 5.649, 0.0], [0.0, 0.0, 7.993868]], "positions": [[1.412339, 1.412185, 7.993782], [4.236839, 1.412315, 8.6e-05], [1.412161, 4.236685, 7.993782], [4.236661, 4.236815, 8.6e-05], [-0.000261, -0.000372, 1.998467], [2.824761, 2.824128, 1.998467], [1.412339, 1.412185, 3.99702], [4.236839, 1.412315, 3.996848], [1.412161, 4.236685, 3.99702], [4.236661, 4.236815, 3.996848], [5.649261, 0.000372, 5.995401], [2.824239, 2.824872, 5.995401], [-0.0, 0.0, 0.0], [2.8245, 2.8245, 0.0], [-0.0, 0.0, 3.996934], [2.8245, 2.8245, 3.996934], [2.824142, -0.000305, 1.998467], [0.000358, 2.824195, 1.998467], [2.824858, 0.000305, 5.995401], [-0.000358, 2.824805, 5.995401]]}}], "superlattice": {"thicknesses_A": {"KNbO₃": 22.0, "SrSnO₃": 26.6}, "atoms_held": [1, 3, 6, 8, 11, 14, 17, 20, 23, 26, 29, 31, 34, 36, 39, 42, 45, 48, 51, 53, 56, 59, 63, 66, 70, 73, 76, 79, 82, 85, 89, 92, 95, 98, 102, 105, 108, 111, 115, 118], "structure_before_relaxing_A": {"symbols": ["O", "O", "O", "O", "O", "O", "O", "O", "O", "O", "O", "O", "O", "O", "O", "O", "O", "O", "O", "O", "O", "O", "O", "O", "O", "O", "O", "O", "O", "O", "O", "O", "O", "Nb", "Nb", "Nb", "Nb", "Nb", "Nb", "Nb", "Nb", "Nb", "Nb", "Nb", "K", "K", "K", "K", "K", "K", "K", "K", "K", "K", "K", "O", "O", "O", "O", "O", "O", "O", "O", "O", "O", "O", "O", "O", "O", "O", "O", "O", "O", "O", "O", "O", "O", "O", "O", "O", "O", "O", "O", "O", "O", "O", "O", "O", "O", "O", "O", "O", "O", "O", "Sn", "Sn", "Sn", "Sn", "Sn", "Sn", "Sn", "Sn", "Sn", "Sn", "Sn", "Sn", "Sn", "Sr", "Sr", "Sr", "Sr", "Sr", "Sr", "Sr", "Sr", "Sr", "Sr", "Sr", "Sr", "Sr"], "cell": [[5.649, 0.0, 0.0], [0.0, 5.649, 0.0], [0.0, 0.0, 48.562826]], "positions": [[1.412339, 1.412185, 48.562741], [1.412339, 1.412185, 7.993782], [1.412339, 1.412185, 15.98765], [4.236839, 1.412315, 7.993954], [4.236839, 1.412315, 15.987822], [1.412161, 4.236685, 48.562741], [1.412161, 4.236685, 7.993782], [1.412161, 4.236685, 15.98765], [4.236661, 4.236815, 7.993954], [4.236661, 4.236815, 15.987822], [5.648739, 5.648628, 1.998467], [5.648739, 5.648628, 9.992335], [5.648739, 5.648628, 17.986203], [2.824761, 2.824128, 1.998467], [2.824761, 2.824128, 9.992335], [2.824761, 2.824128, 17.986203], [1.412339, 1.412185, 3.99702], [1.412339, 1.412185, 11.990888], [1.412339, 1.412185, 19.984756], [4.236839, 1.412315, 3.996848], [4.236839, 1.412315, 11.990716], [4.236839, 1.412315, 19.984584], [1.412161, 4.236685, 3.99702], [1.412161, 4.236685, 11.990888], [1.412161, 4.236685, 19.984756], [4.236661, 4.236815, 3.996848], [4.236661, 4.236815, 11.990716], [4.236661, 4.236815, 19.984584], [0.000261, 0.000372, 5.995401], [0.000261, 0.000372, 13.989269], [2.824239, 2.824872, 5.995401], [2.824239, 2.824872, 13.989269], [2.824239, 2.824872, 21.983137], [-0.0, -0.0, -0.0], [-0.0, -0.0, 7.993868], [-0.0, -0.0, 15.987736], [2.8245, 2.8245, 7.993868], [2.8245, 2.8245, 15.987736], [-0.0, -0.0, 3.996934], [-0.0, -0.0, 11.990802], [-0.0, -0.0, 19.98467], [2.8245, 2.8245, 3.996934], [2.8245, 2.8245, 11.990802], [2.8245, 2.8245, 19.98467], [2.824142, 5.648695, 1.998467], [2.824142, 5.648695, 9.992335], [2.824142, 5.648695, 17.986203], [0.000358, 2.824195, 1.998467], [0.000358, 2.824195, 9.992335], [0.000358, 2.824195, 17.986203], [2.824858, 0.000305, 5.995401], [2.824858, 0.000305, 13.989269], [5.648642, 2.824805, 5.995401], [5.648642, 2.824805, 13.989269], [5.648642, 2.824805, 21.983137], [1.191267, 1.631858, 23.759969], [1.191267, 1.631858, 31.938335], [1.191267, 1.631858, 40.116701], [4.015767, 1.192642, 24.295489], [4.015767, 1.192642, 32.473855], [4.015767, 1.192642, 40.652221], [4.015767, 1.192642, 0.26776], [1.633233, 4.456358, 23.759969], [1.633233, 4.456358, 31.938335], [1.633233, 4.456358, 40.116701], [4.457733, 4.017142, 24.295489], [4.457733, 4.017142, 32.473855], [4.457733, 4.017142, 40.652221], [4.457733, 4.017142, 0.26776], [0.34697, 0.063915, 26.07232], [0.34697, 0.063915, 34.250686], [0.34697, 0.063915, 42.429052], [2.47753, 2.888415, 26.07232], [2.47753, 2.888415, 34.250686], [2.47753, 2.888415, 42.429052], [1.191267, 1.631858, 28.384672], [1.191267, 1.631858, 36.563038], [1.191267, 1.631858, 44.741404], [4.015767, 1.192642, 27.849152], [4.015767, 1.192642, 36.027518], [4.015767, 1.192642, 44.205884], [1.633233, 4.456358, 28.384672], [1.633233, 4.456358, 36.563038], [1.633233, 4.456358, 44.741404], [4.457733, 4.017142, 27.849152], [4.457733, 4.017142, 36.027518], [4.457733, 4.017142, 44.205884], [5.30203, 5.585085, 21.983137], [5.30203, 5.585085, 30.161503], [5.30203, 5.585085, 38.339869], [5.30203, 5.585085, 46.518235], [3.17147, 2.760585, 30.161503], [3.17147, 2.760585, 38.339869], [3.17147, 2.760585, 46.518235], [-0.0, -0.0, 24.027729], [-0.0, -0.0, 32.206095], [-0.0, -0.0, 40.384461], [2.8245, 2.8245, 24.027729], [2.8245, 2.8245, 32.206095], [2.8245, 2.8245, 40.384461], [2.8245, 2.8245, 0.0], [-0.0, -0.0, 28.116912], [-0.0, -0.0, 36.295278], [-0.0, -0.0, 44.473644], [2.8245, 2.8245, 28.116912], [2.8245, 2.8245, 36.295278], [2.8245, 2.8245, 44.473644], [2.853223, 5.496661, 26.07232], [2.853223, 5.496661, 34.250686], [2.853223, 5.496661, 42.429052], [5.620277, 2.672161, 26.07232], [5.620277, 2.672161, 34.250686], [5.620277, 2.672161, 42.429052], [2.795777, 0.152339, 21.983137], [2.795777, 0.152339, 30.161503], [2.795777, 0.152339, 38.339869], [2.795777, 0.152339, 46.518235], [0.028723, 2.976839, 30.161503], [0.028723, 2.976839, 38.339869], [0.028723, 2.976839, 46.518235]]}, "structure_after_relaxing_A": {"symbols": ["O", "O", "O", "O", "O", "O", "O", "O", "O", "O", "O", "O", "O", "O", "O", "O", "O", "O", "O", "O", "O", "O", "O", "O", "O", "O", "O", "O", "O", "O", "O", "O", "O", "Nb", "Nb", "Nb", "Nb", "Nb", "Nb", "Nb", "Nb", "Nb", "Nb", "Nb", "K", "K", "K", "K", "K", "K", "K", "K", "K", "K", "K", "O", "O", "O", "O", "O", "O", "O", "O", "O", "O", "O", "O", "O", "O", "O", "O", "O", "O", "O", "O", "O", "O", "O", "O", "O", "O", "O", "O", "O", "O", "O", "O", "O", "O", "O", "O", "O", "O", "O", "Sn", "Sn", "Sn", "Sn", "Sn", "Sn", "Sn", "Sn", "Sn", "Sn", "Sn", "Sn", "Sn", "Sr", "Sr", "Sr", "Sr", "Sr", "Sr", "Sr", "Sr", "Sr", "Sr", "Sr", "Sr", "Sr"], "cell": [[5.649, 0.0, 0.0], [0.0, 5.649, 0.0], [0.0, 0.0, 48.562826]], "positions": [[1.403241, 1.379095, 48.353385], [1.412339, 1.412185, 7.993782], [1.373204, 1.417042, 15.978211], [4.236839, 1.412315, 7.993954], [4.201263, 1.417541, 15.996522], [1.375708, 4.259532, 48.348287], [1.412161, 4.236685, 7.993782], [1.375143, 4.241154, 15.979754], [4.236661, 4.236815, 7.993954], [4.199216, 4.240838, 15.998166], [5.726963, 5.650512, 1.978329], [5.648739, 5.648628, 9.992335], [5.659078, 5.651994, 17.987487], [2.77916, 2.828686, 2.042636], [2.824761, 2.824128, 9.992335], [2.77057, 2.821983, 17.979957], [1.441944, 1.41084, 4.027595], [1.412339, 1.412185, 11.990888], [1.41918, 1.379495, 20.06063], [4.27834, 1.408777, 3.981346], [4.236839, 1.412315, 11.990716], [4.202394, 1.392406, 19.937435], [1.444085, 4.24539, 4.028731], [1.412161, 4.236685, 11.990888], [1.413001, 4.251012, 20.046263], [4.278527, 4.245081, 3.98276], [4.236661, 4.236815, 11.990716], [4.200805, 4.252501, 19.937025], [0.000534, 0.001631, 5.997451], [0.000261, 0.000372, 13.989269], [2.847371, 2.825245, 6.005217], [2.824239, 2.824872, 13.989269], [2.938684, 2.801534, 21.926115], [-0.024077, 0.013684, 0.014907], [0.0, 0.0, 7.993868], [0.117885, 0.005313, 15.983592], [2.8245, 2.8245, 7.993868], [2.938488, 2.829542, 15.987177], [-0.109427, 0.001905, 4.016055], [0.0, 0.0, 11.990802], [0.047769, 0.067245, 19.988174], [2.699578, 2.826436, 3.984208], [2.8245, 2.8245, 11.990802], [2.8924, 2.896519, 19.985062], [2.800039, 5.65561, 1.997919], [2.824142, 5.648695, 9.992335], [2.859619, 5.669926, 17.965995], [-0.035314, 2.833179, 1.998262], [0.000358, 2.824195, 9.992335], [0.041441, 2.845373, 17.984664], [2.800961, 0.001195, 6.009353], [2.824858, 0.000305, 13.989269], [5.621724, 2.825475, 6.00761], [5.648642, 2.824805, 13.989269], [5.672221, 2.874358, 22.014715], [1.255826, 1.567989, 23.881475], [1.191267, 1.631858, 31.938335], [1.18637, 1.63453, 40.129016], [4.035421, 1.18514, 24.168015], [4.015767, 1.192642, 32.473855], [4.009826, 1.184732, 40.647833], [4.29043, 1.419107, -0.001719], [1.680267, 4.476939, 23.837104], [1.633233, 4.456358, 31.938335], [1.63739, 4.458682, 40.127832], [4.430044, 4.044426, 24.259457], [4.457733, 4.017142, 32.473855], [4.462721, 4.009196, 40.647473], [4.24314, 4.292976, -0.005682], [0.300107, 0.044704, 26.081267], [0.34697, 0.063915, 34.250686], [0.318084, 0.051301, 42.426859], [2.527263, 2.875209, 26.080568], [2.47753, 2.888415, 34.250686], [2.506087, 2.87822, 42.428311], [1.187028, 1.639943, 28.367045], [1.191267, 1.631858, 36.563038], [1.145961, 1.661191, 44.688361], [4.006743, 1.178941, 27.865696], [4.015767, 1.192642, 36.027518], [3.983977, 1.145513, 44.277837], [1.647099, 4.4656, 28.369949], [1.633233, 4.456358, 36.563038], [1.672724, 4.485044, 44.693757], [4.481462, 3.996441, 27.874321], [4.457733, 4.017142, 36.027518], [4.48768, 3.973553, 44.281296], [5.479908, 5.632719, 21.926272], [5.30912, 5.586963, 30.165543], [5.30203, 5.585085, 38.339869], [5.439967, 5.627965, 46.530974], [3.167684, 2.759715, 30.166361], [3.17147, 2.760585, 38.339869], [3.065451, 2.786152, 46.511041], [0.02877, -0.022358, 24.034024], [0.0, 0.0, 32.206095], [-0.003927, -0.0024, 40.380791], [2.820985, 2.817958, 24.037321], [2.8245, 2.8245, 32.206095], [2.827723, 2.822194, 40.380932], [2.820252, 2.837043, -0.001881], [-0.001508, -0.001294, 28.122003], [0.0, 0.0, 36.295278], [0.011238, -0.016528, 44.470744], [2.834171, 2.826627, 28.122183], [2.8245, 2.8245, 36.295278], [2.811124, 2.807157, 44.472207], [2.847237, 5.525512, 26.047244], [2.853223, 5.496661, 34.250686], [2.84647, 5.495507, 42.433878], [5.63865, 2.684492, 26.058608], [5.620277, 2.672161, 34.250686], [5.62542, 2.671534, 42.43485], [2.84733, 0.092621, 22.036654], [2.797862, 0.152144, 30.157244], [2.795777, 0.152339, 38.339869], [2.834347, 0.056319, 46.547697], [0.03032, 2.975186, 30.155684], [0.028723, 2.976839, 38.339869], [-0.011648, 2.879686, 46.548454]]}}, "run_times": ["r²SCAN relaxation of a strained layer in the DFT code, 4 runs (20 atoms): 35 to 90 s each on 16 vCPUs (Intel Xeon).", "r²SCAN bands and permittivity of a strained layer in the DFT code, 2 runs (20 atoms): 52 to 161 s each on 16 vCPUs (AMD EPYC, Intel Xeon).", "r²SCAN, HSE06, dielectric-dependent hybrid and spin–orbit levels of a strained layer in the DFT code, 2 runs (20 atoms): 101 to 130 s each on 16 vCPUs (AMD EPYC, Intel Xeon).", "r²SCAN relaxation of the superlattice (120 atoms): 291 s on 16 vCPUs (Intel Xeon)."]}